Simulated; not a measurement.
{"material": "amorphous SiO₂/largely crystalline HfO₂ with an oxide layer of 75% Sc and 25% Mg", "family": "dipole layers between amorphous silica and largely crystalline hafnia", "design": {"dopant": "Mg", "codopant": "Sc", "share": 75}, "added_cations_1e14_per_cm2": {"Mg": 1.81, "Sc": 5.44}, "method": "Learned potentials made this structure. NEP89 quenched the two films, and PET-MAD relaxed them, and then, with every mass set to 25 u, melted the middle of the stack at 5000 K, held it at 3200 K for 4.5 ps, cooled it to 1400 K in 9 ps and then to 100 K, and relaxed it. r²SCAN at 500 eV (PAW, Γ point, dipole correction) then relaxed it for up to 12 steps, towards 0.12 eV/Å. Atoms tagged 0 stayed where the potentials put them, and those tagged 2 moved as one body. The undoped stacks' and crystalline oxides' values were calculated beforehand in the DFT code, with the same PAW files. A threshold shift is the vacuum step of a blank, which is the same stack with a layer of HfO₂, less this stack's.", "check_against_measurements": "This method missed its check: for six elements, differences between mean shifts were 0.32 V off, where 0.25 was allowed and predicting no change gives 0.44. That supports a large change's direction, and not its size. The other quantities are unchecked. Measured with Sc alone, in other stacks: −0.05 V for a whole film of its oxide, with fixed charge taken out (Adachi et al., ECS Transactions 11(4), 157, 2007).", "limits": "There is no silicon channel, gate metal or fixed charge, and the layer was put at the interface by hand. The potentials have no explicit long-range electrostatics. PET-MAD's energies favour large dipoles more than r²SCAN's do, so it probably exaggerates differences between layers. The slab's free faces can set its gap. The melt's height is fixed by an assumed volume for each oxide, which the added thickness mostly repeats.", "note": "This is one small glass. Its step scatters from glass to glass by 0.6 to 1.2 V, depending on the layer, so only the mean of many is a prediction. A state's shares are as the DFT code divides it among the atoms, and another division would give other shares.", "zero_of_the_shifts": "The blank only adds HfO₂ to HfO₂, which should shift nothing, yet its vacuum step lies 0.26 ± 0.05 V from that of the stack with no layer, for an unknown cause. So the zero of these shifts is unsure by about that much, and those from the blank were mostly more negative than the measured ones. This layer's mean shift is negative from the blank and positive from the stack with no layer, so the calculation doesn't show which way it moves a threshold.", "threshold_shift_of_all_cells_V": {"mean": -0.183, "standard_error": 0.07, "cells": 128, "mean_from_the_stack_with_no_layer": 0.082}, "r2SCAN": {"vacuum_step_hafnia_less_silica_eV": -2.359, "slab_gap_eV": 3.746, "highest_filled_state_shares": {"Si": 0.04, "O": 0.94, "Hf": 0.0, "Sc": 0.01, "Mg": 0.01}, "lowest_empty_state_shares": {"Si": 0.0, "O": 0.39, "Hf": 0.61, "Sc": 0.0, "Mg": 0.0}, "threshold_shift_V": 0.337, "largest_force_left_eV_per_angstrom": 0.107, "dopants": {"Mg": {"effective_coordination_number": 4.56, "oxygen_bond_angstrom": 2.015, "share_of_its_oxygens_on_Si": 0.7, "share_of_its_oxygens_on_Hf": 0.5}, "Sc": {"effective_coordination_number": 5.06, "oxygen_bond_angstrom": 2.087, "share_of_its_oxygens_on_Si": 0.5, "share_of_its_oxygens_on_Hf": 0.73}}, "Si_O_Si_bridges": 40, "oxygens_on_one_Si": 16, "O_O_bonds": 0}, "structure_from_the_learned_potentials": {"cell_angstrom": [10.5, 10.5, 29.0], "elements": "Si O Si O Si O Si Si O O O Si O Si O O O Si O O O O Si O Si O O O O Si O O O O O O Si Si Si Si Si O O O O O Si O O O O O O O O O Si O O O Si Si O O O Si O Si O O Si Si O O Hf Hf O O Hf O Hf O O O O Hf Hf O Hf O Hf O O Hf O O O O O Hf O Hf O O O O Hf O O O O Hf O O Hf O O Hf Hf O O Hf O Hf Hf O Hf O O O Hf O O O Hf O O O O O O Hf Hf O Sc O O Sc O O O Sc Sc O Sc O Mg O O O Sc O Mg", "tags": "0101000011111101111111011001100100101110100001111000001000010100110100101212211221211221122211122111212111112212111122111222121212212212221212221111111111111111111", "positions_angstrom": [[3.743, 9.258, 7.532], [5.075, 3.495, 11.324], [0.996, 9.025, 6.69], [3.859, 1.192, 10.784], [5.669, 6.847, 7.698], [3.729, 0.395, 7.745], [1.188, 6.043, 6.371], [9.689, 3.949, 6.139], [7.845, 9.858, 13.058], [3.207, 9.188, 15.081], [8.279, 3.702, 12.74], [8.735, 1.132, 9.591], [1.214, 7.462, 10.396], [1.329, 4.165, 11.241], [6.398, 7.084, 9.123], [8.608, 6.157, 13.516], [3.267, 1.114, 14.916], [7.661, 5.186, 12.632], [0.22, 4.565, 10.159], [8.883, 10.336, 10.535], [3.818, 3.985, 13.696], [0.404, 3.26, 12.289], [3.985, 4.706, 6.492], [9.427, 1.478, 13.259], [4.005, 10.302, 14.165], [5.349, 4.508, 5.566], [6.988, 3.467, 7.4], [8.951, 2.357, 10.639], [3.657, 9.909, 12.637], [10.188, 5.199, 8.805], [9.614, 4.097, 7.767], [1.856, 1.19, 12.539], [8.946, 6.193, 9.089], [3.477, 3.138, 6.73], [1.714, 5.392, 12.208], [4.702, 2.614, 8.812], [5.228, 3.731, 12.914], [8.948, 6.165, 15.165], [4.051, 2.716, 10.314], [4.295, 1.884, 7.428], [9.372, 2.658, 12.164], [2.595, 9.152, 6.382], [4.532, 5.652, 7.742], [8.241, 4.316, 5.434], [0.747, 9.041, 8.301], [2.594, 3.468, 10.491], [2.5, 7.752, 15.207], [8.054, 8.022, 10.953], [10.029, 8.814, 12.577], [8.18, 1.117, 6.396], [0.695, 7.567, 6.024], [9.844, 1.242, 8.405], [0.072, 10.287, 6.202], [0.232, 5.026, 5.553], [1.836, 9.988, 10.583], [2.716, 5.594, 5.967], [6.854, 4.629, 6.248], [5.634, 1.477, 6.615], [7.288, 1.22, 8.806], [6.134, 5.076, 13.24], [9.772, 1.103, 6.754], [8.684, 9.284, 11.762], [5.046, 8.304, 7.195], [3.22, 8.6, 8.925], [7.473, 5.569, 11.091], [7.73, 6.754, 10.01], [6.85, 6.189, 6.758], [1.716, 8.699, 9.577], [0.929, 5.877, 7.982], [10.278, 2.436, 5.955], [2.766, 0.31, 11.588], [7.044, 1.832, 7.31], [1.767, 7.826, 16.622], [3.013, 2.953, 21.553], [5.521, 6.4, 15.949], [1.764, 6.445, 23.14], [5.867, 4.7, 23.564], [0.54, 10.401, 15.367], [2.843, 9.856, 19.416], [0.618, 4.696, 23.566], [1.765, 2.948, 23.14], [0.995, 2.762, 18.579], [8.262, 2.947, 21.554], [4.588, 6.739, 17.767], [5.941, 1.972, 16.291], [9.676, 8.195, 22.036], [7.014, 2.948, 23.14], [2.335, 4.151, 15.777], [2.804, 3.119, 19.285], [0.62, 8.196, 23.56], [4.427, 8.2, 22.035], [5.541, 9.949, 21.75], [4.088, 4.668, 19.938], [4.176, 2.916, 15.6], [10.175, 5.143, 15.507], [0.62, 1.198, 23.563], [8.261, 6.451, 21.553], [9.172, 1.149, 19.767], [0.574, 2.369, 15.931], [5.596, 8.569, 18.166], [3.06, 4.701, 23.512], [8.547, 6.334, 19.36], [0.29, 6.444, 21.75], [5.775, 2.481, 13.769], [7.196, 7.91, 19.207], [3.709, 6.636, 15.021], [8.294, 9.767, 19.45], [9.641, 8.22, 19.913], [0.292, 2.948, 21.749], [3.011, 9.947, 21.552], [1.84, 7.988, 19.34], [9.677, 4.696, 22.037], [9.547, 4.642, 20.006], [3.828, 1.228, 19.838], [9.961, 1.027, 16.97], [4.037, 9.977, 17.767], [8.311, 1.201, 23.511], [1.763, 9.946, 23.137], [0.336, 8.197, 17.998], [2.078, 5.046, 18.381], [6.563, 10.331, 18.653], [9.677, 1.198, 22.036], [5.869, 1.198, 23.565], [7.013, 6.449, 23.139], [8.424, 3.04, 19.425], [3.062, 8.198, 23.51], [3.246, 6.394, 19.284], [3.061, 1.2, 23.505], [9.99, 6.408, 17.98], [8.308, 4.699, 23.508], [4.427, 4.699, 22.036], [7.466, 4.923, 18.536], [8.312, 8.198, 23.512], [8.261, 9.949, 21.554], [0.706, 4.139, 17.013], [5.541, 2.948, 21.751], [3.012, 6.448, 21.553], [5.87, 8.201, 23.562], [6.602, 2.617, 18.818], [0.288, 9.947, 21.75], [4.293, 8.302, 19.874], [4.429, 1.198, 22.034], [7.015, 9.948, 23.141], [5.54, 6.45, 21.748], [5.291, 1.321, 18.135], [9.006, 2.869, 17.434], [8.517, 0.538, 15.661], [0.794, 1.526, 14.077], [6.252, 8.151, 16.374], [1.354, 10.348, 18.114], [9.293, 7.712, 15.49], [9.406, 9.405, 14.513], [2.302, 5.267, 14.122], [7.526, 5.6, 15.813], [7.03, 0.914, 14.338], [9.387, 9.649, 17.769], [0.817, 7.328, 12.207], [1.532, 7.249, 14.038], [3.642, 2.496, 17.556], [5.249, 4.46, 16.32], [7.026, 3.722, 16.958], [5.535, 10.233, 14.499], [2.398, 10.436, 16.431]]}, "structure_after_r2SCAN": {"cell_angstrom": [10.5, 10.5, 29.0], "elements": "Si O Si O Si O Si Si O O O Si O Si O O O Si O O O O Si O Si O O O O Si O O O O O O Si Si Si Si Si O O O O O Si O O O O O O O O O Si O O O Si Si O O O Si O Si O O Si Si O O Hf Hf O O Hf O Hf O O O O Hf Hf O Hf O Hf O O Hf O O O O O Hf O Hf O O O O Hf O O O O Hf O O Hf O O Hf Hf O O Hf O Hf Hf O Hf O O O Hf O O O Hf O O O O O O Hf Hf O Sc O O Sc O O O Sc Sc O Sc O Mg O O O Sc O Mg", "tags": "0101000011111101111111011001100100101110100001111000001000010100110100101212211221211221122211122111212111112212111122111222121212212212221212221111111111111111111", "positions_angstrom": [[3.743, 9.258, 7.532], [5.034, 3.491, 11.26], [0.996, 9.025, 6.69], [3.894, 1.149, 10.855], [5.669, 6.847, 7.698], [3.729, 0.395, 7.745], [1.188, 6.043, 6.371], [9.689, 3.949, 6.139], [7.957, 9.52, 13.064], [3.35, 8.526, 14.698], [8.257, 3.725, 12.667], [8.734, 1.118, 9.587], [1.255, 7.468, 10.366], [1.324, 4.026, 11.139], [6.398, 7.084, 9.123], [8.49, 6.1, 13.571], [3.378, 0.469, 14.857], [7.554, 5.152, 12.628], [0.187, 4.544, 10.15], [8.933, 10.351, 10.583], [3.711, 3.545, 13.595], [0.38, 3.177, 12.225], [3.985, 4.706, 6.492], [9.195, 1.408, 13.13], [4.088, 9.785, 13.934], [5.349, 4.508, 5.566], [6.988, 3.467, 7.4], [8.912, 2.384, 10.582], [3.573, 9.634, 12.414], [10.188, 5.199, 8.805], [9.614, 4.097, 7.767], [1.867, 1.076, 12.612], [8.946, 6.193, 9.089], [3.477, 3.138, 6.73], [1.856, 5.207, 12.068], [4.702, 2.614, 8.812], [5.16, 3.481, 12.862], [9.046, 5.615, 15.102], [4.029, 2.646, 10.286], [4.295, 1.884, 7.428], [9.318, 2.646, 12.115], [2.595, 9.152, 6.382], [4.532, 5.652, 7.742], [8.241, 4.316, 5.434], [0.747, 9.041, 8.301], [2.516, 3.275, 10.341], [2.55, 7.162, 14.96], [8.234, 7.973, 10.882], [10.207, 8.761, 12.578], [8.18, 1.117, 6.396], [0.695, 7.567, 6.024], [9.844, 1.242, 8.405], [0.072, 10.287, 6.202], [0.232, 5.026, 5.553], [1.766, 10.079, 10.48], [2.716, 5.594, 5.967], [6.854, 4.629, 6.248], [5.634, 1.477, 6.615], [7.288, 1.22, 8.806], [6.029, 4.895, 13.323], [9.772, 1.103, 6.754], [8.846, 9.197, 11.739], [5.046, 8.304, 7.195], [3.22, 8.6, 8.925], [7.314, 5.643, 11.137], [7.726, 6.741, 9.998], [6.85, 6.189, 6.758], [1.72, 8.725, 9.563], [0.929, 5.877, 7.982], [10.278, 2.436, 5.955], [2.736, 0.252, 11.558], [7.044, 1.832, 7.31], [1.923, 7.385, 16.416], [3.038, 2.158, 21.219], [5.507, 5.671, 15.48], [1.789, 5.65, 22.806], [5.892, 3.905, 23.229], [0.572, 9.723, 15.278], [2.868, 9.054, 19.097], [0.642, 3.901, 23.232], [1.79, 2.152, 22.805], [0.992, 1.91, 18.199], [8.287, 2.152, 21.22], [4.552, 6.004, 17.408], [5.992, 1.344, 15.987], [9.701, 7.4, 21.701], [7.039, 2.153, 22.806], [2.284, 3.521, 15.677], [2.818, 2.354, 19.0], [0.645, 7.401, 23.226], [4.452, 7.404, 21.701], [5.566, 9.154, 21.416], [4.124, 3.888, 19.611], [4.079, 2.358, 15.362], [10.338, 4.593, 15.094], [0.644, 0.403, 23.228], [8.286, 5.656, 21.219], [9.22, 0.39, 19.378], [0.498, 1.758, 15.651], [5.605, 7.766, 17.8], [3.085, 3.906, 23.178], [8.573, 5.54, 19.06], [0.315, 5.649, 21.416], [5.814, 2.205, 13.583], [7.239, 7.123, 18.813], [3.602, 5.941, 14.781], [8.295, 8.99, 19.09], [9.655, 7.421, 19.547], [0.317, 2.153, 21.415], [3.036, 9.152, 21.218], [1.846, 7.21, 18.976], [9.702, 3.901, 21.702], [9.587, 3.859, 19.691], [3.873, 0.435, 19.53], [10.227, 0.434, 16.977], [4.06, 9.198, 17.451], [8.336, 0.406, 23.177], [1.788, 9.151, 22.803], [0.277, 7.406, 17.602], [2.008, 4.246, 18.248], [6.575, 9.537, 18.298], [9.702, 0.403, 21.702], [5.894, 0.403, 23.231], [7.038, 5.653, 22.804], [8.387, 2.29, 19.138], [3.086, 7.403, 23.176], [3.273, 5.632, 18.956], [3.086, 0.404, 23.171], [10.087, 5.496, 17.678], [8.333, 3.904, 23.174], [4.452, 3.904, 21.702], [7.391, 4.151, 18.397], [8.337, 7.403, 23.178], [8.286, 9.154, 21.22], [0.606, 3.506, 16.857], [5.566, 2.153, 21.417], [3.037, 5.653, 21.219], [5.895, 7.406, 23.228], [6.618, 1.814, 18.487], [0.313, 9.152, 21.416], [4.336, 7.504, 19.558], [4.454, 0.403, 21.7], [7.04, 9.153, 22.807], [5.565, 5.655, 21.414], [5.312, 0.547, 17.756], [9.098, 2.34, 17.219], [8.636, 0.029, 15.513], [0.473, 0.811, 13.923], [6.246, 7.395, 15.979], [1.393, 9.726, 17.898], [9.505, 7.071, 15.693], [9.3, 8.821, 14.605], [1.915, 4.655, 14.019], [7.684, 4.905, 15.698], [7.102, 0.561, 14.217], [9.448, 8.974, 17.477], [0.952, 7.166, 12.147], [1.372, 6.748, 13.98], [3.715, 1.834, 17.325], [5.292, 3.816, 16.085], [7.035, 3.044, 16.714], [5.635, 9.77, 14.14], [2.437, 9.622, 16.165]]}, "run_times": ["melt and quench of 2 cells with the learned potential PET-MAD, 64 runs (163 atoms): 2,967 to 6,470 s each on 4 vCPUs (AMD EPYC, Intel Xeon).", "r²SCAN relaxation, 128 runs (163 atoms): 99 to 826 s each on 16 vCPUs (AMD EPYC, Intel Xeon).", "HSE06 single point, 4 runs (163 atoms): 669 to 952 s each on 16 vCPUs (Intel Xeon)."]}